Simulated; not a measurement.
{"series": "Competing phases: rutile TiO₂ with n times 3 Sc for Ti and 1 interstitial Sc, in the lowest arrangement found, stress-free", "what_changes": "the share", "about": "These values are gathered from the members' own records, and the series may have further members that aren't given here. A pair of members is compared in the methods that have both. The methods disagree on it if two put it in opposite orders, each by more than any stated margin, and it's otherwise too close to tell if one is within that margin. Signs are counted likewise. A percentage is null where the mean size is within the margin. Agreement between methods doesn't show that they're right.", "quantities": [{"quantity": "the anatase phase's energy over the rutile one's, in meV per formula unit", "methods_and_checks": [{"for": ["n = 0"], "about": "DFT in VASP at 0 K, in small ordered cells, from structures that the learned potential PET-MAD proposed. Each functional has its own relaxations, but for HSE06, which is on the r²SCAN+rVV10 structures. Of the checks against measurements that bear on such cells, r²SCAN+rVV10 passed none and missed 1, as the members' records say. Every method here puts undoped anatase, brookite and α-PbO₂-type TiO₂ below rutile, though all three are measured to lie above it."}, {"for": ["n = 1 in 16 formula units, Ti₁₃Sc₄O₃₂", "n = 1 in 12 formula units, Ti₉Sc₄O₂₄"], "about": "DFT in VASP at 0 K, in small ordered cells, from structures that the learned potential PET-MAD proposed. Each functional has its own relaxations, but for HSE06, which is on the r²SCAN+rVV10 structures. Of the checks against measurements that bear on such cells, r²SCAN+rVV10 passed none and missed 1, as the members' records say. A doped cell is one arrangement in one shape of cell, either of which can decide the sign of a change. Every method here puts undoped anatase, brookite and α-PbO₂-type TiO₂ below rutile, though all three are measured to lie above it."}], "members": [{"member": "n = 0", "r²SCAN+rVV10": -4.3, "PBEsol": -62.8, "LDA": -34.6, "HSE06": -91.3}, {"member": "n = 1 in 16 formula units, Ti₁₃Sc₄O₃₂", "note": "As the cell repeats, its added Sc atoms form endless rows of sites under 4.7 Å apart. ", "r²SCAN+rVV10": 22.5, "PBEsol": -27.0, "LDA": -13.6, "HSE06": -39.0}, {"member": "n = 1 in 12 formula units, Ti₉Sc₄O₂₄", "note": "As the cell repeats, its added Sc atoms form endless sheets of sites under 4.7 Å apart. ", "r²SCAN+rVV10": -50.5, "PBEsol": -97.4, "LDA": -79.2, "HSE06": -120.0}], "agreement": {"margin": 1.5, "all methods": {"on_each_member's_sign": {"agree": 2, "disagree": 1}, "on_each_pair's_order": {"agree": 3, "disagree": 0}}, "PBEsol against r²SCAN+rVV10": {"on_each_member's_sign": {"agree": 2, "disagree": 1}, "on_each_pair's_order": {"agree": 3, "disagree": 0}, "mean_difference": -51.6, "mean_absolute_difference_as_percent_of_the_mean_size": 200.4, "mean_absolute_difference_in_changes_between_members_as_percent_of_their_mean_size": 15.9}, "LDA against r²SCAN+rVV10": {"on_each_member's_sign": {"agree": 2, "disagree": 1}, "on_each_pair's_order": {"agree": 3, "disagree": 0}, "mean_difference": -31.7, "mean_absolute_difference_as_percent_of_the_mean_size": 123.0, "mean_absolute_difference_in_changes_between_members_as_percent_of_their_mean_size": 10.1}, "HSE06 against r²SCAN+rVV10": {"on_each_member's_sign": {"agree": 2, "disagree": 1}, "on_each_pair's_order": {"agree": 3, "disagree": 0}, "mean_difference": -72.7, "mean_absolute_difference_as_percent_of_the_mean_size": 282.0, "mean_absolute_difference_in_changes_between_members_as_percent_of_their_mean_size": 34.9}}}]}